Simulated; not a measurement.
{"material": "PtO₂ on GeBi₂Te₄", "family": "stacked monolayers of unlike semiconductors", "design": {"first": "GeBi2Te4", "second": "PtO2"}, "what": "The band offsets of one monolayer on another. The barrier for an electron is the second sheet's conduction edge less the first's, and for a hole the first's valence edge less the second's. Where a sheet's two faces are of different elements, the one named last faces the other sheet. A polar sheet's free structure may be given either way up. No sheet's stability was tested. Structures are Cartesian, in Å.", "method": "The programs are VASP 6.6.1 (our patched build r9) and our DFT code, both without spin polarisation. Each free sheet is relaxed in r²SCAN+rVV10 in VASP, within its structure type, after a rough relaxation in PBEsol. Its band edges against the vacuum are from HSE06 in VASP, plus a shift by spin–orbit coupling. Its r²SCAN edges, which are given for comparison, are also VASP's, without the coupling. For GeBi₂Te₄, the spin–orbit shift is the difference between HSE06's bands with and without the coupling, in our DFT code. That sheet's bands are then interpolated onto a finer k-mesh, with the help of r²SCAN's bands with the coupling, also from our DFT code. The free sheet of PtO₂ has VASP's harder PAW datasets O_h and Pt_sv_GW, in our patched build r10, with cutoffs of 1,100 eV for its relaxation and 800 eV for its bands. For PtO₂, the spin–orbit shift is from r²SCAN in VASP. A slightly strained common cell gives the spacing, the binding and the dipole that joining makes, which is added to the offsets. The cell is fitted to PtO₂ as relaxed with VASP's standard PAW datasets O and Pt, which VASP also uses for the stack. The stack is relaxed in r²SCAN+rVV10 in VASP, with no dipole correction, and then in our DFT code, with a dipole correction, to forces of 0.03 eV/Å. Its binding and dipole are from single points in r²SCAN+rVV10 in our DFT code, with a dipole correction and without spin–orbit coupling. The common cell stands for a twisted or incommensurate stack, on which the spacing and binding depend. The sheets' mixing of states and screening of each other are left out, as are excitons, and an alloy is one ordered cell. The check against measurements used only VASP, with spin–orbit shifts from r²SCAN, so the steps in our DFT code and the harder datasets are untested against measurement.", "check_against_measurements": {"summary": "No barrier for electrons was scored against a measurement in this family. Five between dichalcogenides of Mo, W or Pt were missed by 0.07 eV on average (Baranowski 2017, Li 2021, Catanzaro 2023, Zhao 2024, Zhang 2025). The one that was found for another sheet, from MoS₂ into BN, is converted from two measurements for holes that disagree (Xing 2020, Huberich 2026), and the calculation is 1.3 eV under their mean. The barrier for holes failed its check, mostly through doubtful measurements that it missed by up to 2.8 eV, as from WSe₂ into SnS₂ (Zribi 2019). It was 0.4 to 0.5 eV too small into BN from three dichalcogenides (Ulstrup 2019, Sushko 2020, Magorrian 2022), and 0.4 too large from MoSe₂ into PbI₂ (Xiao 2020). From WS₂ into GaS it is 0.97 eV, against 0.58 for stoichiometric GaS and 0.92 for a sulphur-poor film (Lu 2021). The least change below is a guess from those misses. No binding energy was checked.", "properties": {"barrier for electrons": {"bar": "unchecked", "least_change_taken_as_resolved": "0.6 eV"}}, "failed": {"barrier for holes": "an error in a change of 1.12 eV, against a bar of 0.35 and 1.07 for predicting no change, mostly through three doubtful measurements among nine"}}, "first": {"name": "GeBi2Te4", "formula": "GeBi2Te4", "structure_type": "seven planes, like GeBi₂Te₄", "edges_against_the_facing_vacuum_eV": {"r2SCAN": {"valence": -5.325, "conduction": -4.1}, "HSE06": {"valence": -5.469, "conduction": -4.064}, "HSE06_with_spin_orbit_shift": {"valence": -5.32, "conduction": -4.788}}, "edges_in_this_cell's_zone": ["0.39 Å⁻¹ from Γ", "Γ"], "gap_eV": 0.532, "least_direct_gap_eV": 0.641, "vacuum_rise_from_far_to_facing_side_eV": -0.0, "before_relaxing": {"symbols": ["Ge", "Te", "Te", "Bi", "Bi", "Te", "Te"], "cell": [[4.359044, 0.0, 0.0], [-2.179522, 3.775043, 0.0], [0.0, 0.0, 25.003277]], "positions": [[0.0, -0.0, 12.501639], [0.0, 2.516695, 10.839221], [2.179522, 1.258348, 14.164056], [2.179522, 1.258348, 8.738239], [0.0, 2.516695, 16.265038], [0.0, -0.0, 7.0], [0.0, -0.0, 18.003277]]}, "relaxed": {"symbols": ["Ge", "Te", "Te", "Bi", "Bi", "Te", "Te"], "cell": [[4.322099, 0.0, 0.0], [-2.161049, 3.743047, 0.0], [0.0, 0.0, 25.002492]], "positions": [[0.0, 0.0, 12.501247], [0.0, 2.495365, 10.846058], [2.161049, 1.247682, 14.156435], [2.161049, 1.247682, 8.742916], [-0.0, 2.495365, 16.259577], [0.0, 0.0, 7.000001], [0.0, 0.0, 18.002493]]}}, "second": {"name": "PtO2", "formula": "PtO2", "structure_type": "octahedra, like CdI₂", "edges_against_the_facing_vacuum_eV": {"r2SCAN": {"valence": -7.298, "conduction": -5.162}, "HSE06": {"valence": -8.283, "conduction": -4.818}, "HSE06_with_spin_orbit_shift": {"valence": -8.257, "conduction": -4.794}}, "edges_in_this_cell's_zone": ["0.32 Å⁻¹ from Γ", "0.78 Å⁻¹ from Γ"], "gap_eV": 3.463, "least_direct_gap_eV": 3.886, "vacuum_rise_from_far_to_facing_side_eV": -0.0, "before_relaxing": {"symbols": ["O", "Pt", "O"], "cell": [[2.8886, 0.0, 0.0], [-1.4443, 2.501601, 0.0], [0.0, 0.0, 16.279529]], "positions": [[-0.0, 1.667734, 7.0], [0.0, 0.0, 8.139765], [1.4443, 0.833867, 9.279529]]}, "relaxed": {"symbols": ["O", "Pt", "O"], "cell": [[3.106927, 0.0, 0.0], [-1.553464, 2.690678, 0.0], [0.0, 0.0, 15.89357]], "positions": [[-0.0, 1.793785, 7.0], [-0.0, 0.0, 7.946785], [1.553464, 0.896893, 8.89357]]}}, "alignment": null, "barriers_from_first_into_second_eV": null, "stack": {"principal_strains": [[-0.0085, -0.0085], [0.0121, 0.0121]], "spacing_A": 3.023, "rigid_binding_meV_per_A2": 16.63, "rise_of_second_sheet_by_the_dipole_eV": null, "before_relaxing": {"symbols": ["Ge", "Te", "Te", "Bi", "Bi", "Te", "Te", "Ge", "Te", "Te", "Bi", "Bi", "Te", "Te", "Ge", "Te", "Te", "Bi", "Bi", "Te", "Te", "Ge", "Te", "Te", "Bi", "Bi", "Te", "Te", "Ge", "Te", "Te", "Bi", "Bi", "Te", "Te", "Ge", "Te", "Te", "Bi", "Bi", "Te", "Te", "Ge", "Te", "Te", "Bi", "Bi", "Te", "Te", "O", "Pt", "O", "O", "Pt", "O", "O", "Pt", "O", "O", "Pt", "O", "O", "Pt", "O", "O", "Pt", "O", "O", "Pt", "O", "O", "Pt", "O", "O", "Pt", "O", "O", "Pt", "O", "O", "Pt", "O", "O", "Pt", "O", "O", "Pt", "O"], "cell": [[11.337638, 0.0, 0.0], [-5.66882, 9.818683, 0.0], [0.0, 0.0, 30.039843]], "positions": [[7.288481, 1.402669, 12.501246], [4.858987, 0.935112, 10.846057], [5.668819, 3.272894, 14.156434], [5.668819, 3.272894, 8.742915], [4.858987, 0.935112, 16.259576], [7.288481, 1.402669, 7.0], [7.288481, 1.402669, 18.002492], [6.47865, 5.610676, 12.501246], [4.049156, 5.143119, 10.846057], [4.858987, 7.480901, 14.156434], [4.858987, 7.480901, 8.742915], [4.049156, 5.143119, 16.259576], [6.47865, 5.610676, 7.0], [6.47865, 5.610676, 18.002492], [3.239325, 2.805338, 12.501246], [0.809831, 2.337781, 10.846057], [1.619662, 4.675563, 14.156434], [1.619662, 4.675563, 8.742915], [0.809831, 2.337781, 16.259576], [3.239325, 2.805338, 7.0], [3.239325, 2.805338, 18.002492], [0.0, 0.0, 12.501246], [3.239324, 9.351126, 10.846057], [9.717976, 1.870225, 14.156434], [9.717976, 1.870225, 8.742915], [3.239324, 9.351126, 16.259576], [0.0, 0.0, 7.0], [0.0, 0.0, 18.002492], [2.429493, 7.013345, 12.501246], [-1e-06, 6.545788, 10.846057], [0.809831, 8.88357, 14.156434], [0.809831, 8.88357, 8.742915], [-1e-06, 6.545788, 16.259576], [2.429493, 7.013345, 7.0], [2.429493, 7.013345, 18.002492], [-0.809832, 4.208007, 12.501246], [8.098312, 3.74045, 10.846057], [-2.429494, 6.078232, 14.156434], [-2.429494, 6.078232, 8.742915], [8.098312, 3.74045, 16.259576], [-0.809832, 4.208007, 7.0], [-0.809832, 4.208007, 18.002492], [-1.619664, 8.416014, 12.501246], [-4.049158, 7.948457, 10.846057], [2.429494, 0.467556, 14.156434], [2.429494, 0.467556, 8.742915], [-4.049158, 7.948457, 16.259576], [-1.619664, 8.416014, 7.0], [-1.619664, 8.416014, 18.002492], [8.159134, 1.177045, 23.039843], [9.467323, 2.43585, 22.091667], [7.72307, 2.939372, 21.143492], [5.978819, 3.442895, 23.039843], [7.287007, 4.7017, 22.091667], [5.542755, 5.205222, 21.143492], [5.106693, 0.421761, 23.039843], [6.414882, 1.680567, 22.091667], [4.67063, 2.184089, 21.143492], [3.798504, 5.708744, 23.039843], [5.106692, 6.96755, 22.091667], [3.36244, 7.471072, 21.143492], [2.926378, 2.687611, 23.039843], [4.234567, 3.946417, 22.091667], [2.490314, 4.449938, 21.143492], [-3.614568, 9.485161, 23.039843], [3.362441, 0.925283, 22.091667], [1.618189, 1.428805, 21.143492], [1.618188, 7.974594, 23.039843], [2.926377, 9.2334, 22.091667], [1.182125, 9.736922, 21.143492], [0.746063, 4.953461, 23.039843], [2.054251, 6.212266, 22.091667], [0.309999, 6.715788, 21.143492], [-0.126063, 1.932328, 23.039843], [1.182126, 3.191133, 22.091667], [-0.562127, 3.694655, 21.143492], [4.670629, 8.729878, 23.039843], [0.31, 0.17, 22.091667], [9.903386, 0.673522, 21.143492], [-1.434253, 7.219311, 23.039843], [-0.126064, 8.478116, 22.091667], [-1.870316, 8.981638, 21.143492], [9.03126, 4.198178, 23.039843], [-0.99819, 5.456983, 22.091667], [-2.742442, 5.960505, 21.143492], [6.850945, 6.464028, 23.039843], [-3.178505, 7.722833, 22.091667], [6.414881, 8.226355, 21.143492]]}, "relaxed": {"symbols": ["Ge", "Te", "Te", "Bi", "Bi", "Te", "Te", "Ge", "Te", "Te", "Bi", "Bi", "Te", "Te", "Ge", "Te", "Te", "Bi", "Bi", "Te", "Te", "Ge", "Te", "Te", "Bi", "Bi", "Te", "Te", "Ge", "Te", "Te", "Bi", "Bi", "Te", "Te", "Ge", "Te", "Te", "Bi", "Bi", "Te", "Te", "Ge", "Te", "Te", "Bi", "Bi", "Te", "Te", "O", "Pt", "O", "O", "Pt", "O", "O", "Pt", "O", "O", "Pt", "O", "O", "Pt", "O", "O", "Pt", "O", "O", "Pt", "O", "O", "Pt", "O", "O", "Pt", "O", "O", "Pt", "O", "O", "Pt", "O", "O", "Pt", "O", "O", "Pt", "O"], "cell": [[11.337638, 0.0, 0.0], [-5.66882, 9.818683, 0.0], [0.0, 0.0, 29.956708]], "positions": [[7.276814, 1.401108, 12.530749], [4.849475, 0.933143, 10.857229], [5.647718, 3.270346, 14.194455], [5.655812, 3.270529, 8.740649], [4.848996, 0.935766, 16.330694], [7.276289, 1.400036, 6.985827], [7.28419, 1.413713, 18.080716], [6.462468, 5.608695, 12.528109], [4.033751, 5.140965, 10.857653], [4.840059, 7.47448, 14.200472], [4.846043, 7.477789, 8.740675], [4.033328, 5.136909, 16.335245], [6.466254, 5.609481, 6.985654], [6.481634, 5.622385, 18.067068], [3.227092, 2.801931, 12.529936], [0.797493, 2.330745, 10.860309], [1.617174, 4.662899, 14.185383], [1.607362, 4.672668, 8.741686], [0.799008, 2.333466, 16.323793], [3.226555, 2.802076, 6.98532], [3.219056, 2.796304, 18.094849], [-0.013053, -0.003396, 12.53161], [3.227925, 9.349443, 10.863604], [9.706013, 1.864416, 14.197506], [9.705602, 1.86694, 8.741321], [3.225281, 9.34872, 16.329722], [-0.01226, -0.002681, 6.98589], [-0.003629, -0.009675, 18.077136], [2.41784, 7.010598, 12.529577], [-0.012145, 6.542817, 10.861516], [0.800699, 8.893273, 14.188603], [0.797054, 8.881317, 8.741616], [-0.012568, 6.541076, 16.27375], [2.416584, 7.009367, 6.986086], [2.383568, 7.003658, 18.066205], [-0.82265, 4.20234, 12.526094], [8.08537, 3.739271, 10.860309], [-2.449532, 6.074956, 14.173883], [-2.441924, 6.075127, 8.742028], [8.08047, 3.741987, 16.303108], [-0.823647, 4.205054, 6.986765], [-0.831893, 4.228429, 18.042769], [-1.631513, 8.416663, 12.526141], [-4.063517, 7.946125, 10.862066], [2.421908, 0.47135, 14.193688], [2.41763, 0.464819, 8.7413], [-4.059915, 7.947436, 16.302675], [-1.630531, 8.412694, 6.986498], [-1.619049, 8.384794, 18.046617], [8.172811, 1.178038, 22.93765], [9.482606, 2.438194, 22.018913], [7.741733, 2.944985, 21.088919], [5.996164, 3.445537, 22.936377], [7.304287, 4.704901, 22.012976], [5.553908, 5.207328, 21.094615], [5.124869, 0.425718, 22.937783], [6.430837, 1.68359, 22.012015], [4.687958, 2.186374, 21.090325], [3.811918, 5.711505, 22.937696], [5.123265, 6.971293, 22.018253], [3.384825, 7.475866, 21.092086], [2.942458, 2.692336, 22.940835], [4.24977, 3.949443, 22.016079], [2.505375, 4.453519, 21.088454], [-3.601171, 9.487469, 22.937164], [3.378103, 0.929974, 22.018625], [1.63606, 1.432763, 21.088882], [1.635612, 7.977241, 22.93541], [2.942398, 9.237314, 22.013492], [1.1966, 9.736329, 21.08801], [0.762412, 4.958559, 22.936011], [2.069852, 6.215061, 22.010938], [0.324549, 6.719546, 21.085052], [-0.10801, 1.932903, 22.938232], [1.199701, 3.193718, 22.01709], [-0.544545, 3.692978, 21.098589], [4.686678, 8.73638, 22.936546], [0.32633, 0.173435, 22.010325], [9.916043, 0.680371, 21.089031], [-1.418963, 7.221428, 22.936555], [-0.108934, 8.480914, 22.014963], [-1.855886, 8.990033, 21.097921], [-2.291008, 4.204321, 22.937558], [-0.982519, 5.461797, 22.012764], [-2.725584, 5.964272, 21.085925], [6.869772, 6.465972, 22.938187], [-3.163515, 7.724919, 22.014357], [6.431262, 8.225996, 21.088048]]}}, "notes_on_the_results": {"why_null": "Values of alignment, barriers_from_first_into_second_eV and rise_of_second_sheet_by_the_dipole_eV that aren't known to be sound are left out."}, "run_times": ["HSE06 bands of a free sheet in our DFT code, on 12×12 k-points (7 atoms): 44 s on 16 vCPUs (Intel Xeon).", "HSE06 bands of a free sheet with spin–orbit coupling in our DFT code, on 12×12 k-points (7 atoms): 2,138 s on 16 vCPUs (Intel Xeon).", "r²SCAN bands of a free sheet with spin–orbit coupling in our DFT code, on 24×24 k-points (7 atoms): 29 s on 16 vCPUs (Intel Xeon).", "relaxation in r²SCAN+rVV10, in our DFT code (88 atoms): 291 s on 16 vCPUs (Intel Xeon).", "single point in r²SCAN+rVV10, in our DFT code (88 atoms): 70 s on 16 vCPUs (AMD EPYC).", "single point in r²SCAN+rVV10, in our DFT code, 2 runs (39 to 49 atoms): 92 to 102 s each on 8 vCPUs (Intel Xeon)."]}